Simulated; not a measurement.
{"formula": "C4H4Al2Br6N2", "space_group": "P2_1/c", "property": "electric field gradients and quadrupole couplings", "method": {"name": "r²SCAN+rVV10", "program": "dft", "known_error": "In our tests on 74 crystals, 83 quadrupole couplings of various elements lay typically 10% from the measured ones, and within 25% four times in five, though small ones can be far off."}, "notes": ["The gradients are for atoms at rest. Vzz is the tensor's principal value of largest size. A coupling is the size of eQVzz/h, for the isotope's tabulated quadrupole moment Q (Stone, IAEA, INDC(NDS)-0833, 2021). A site's number counts its element's sites in the structure's order.", "Our tests had no ²H, and no ¹⁴N in a molecule. Where water or a CH₃, NH₃ or NH₄ group turns, a measured coupling is an average, and can be far smaller.", "The remaining notes are on the crystal's structure and ground state.", "In a crystal of molecules, the gap in r²SCAN+rVV10 was typically 35 to 45% narrower than by G₀W₀ in our tests."], "caution": "Some of these results are doubtful; see the notes after them.", "structure": {"cell": {"a": 7.053, "b": 15.518, "c": 7.467, "beta": 117.78}, "sites": [["Al", "4e", 0.2403, 0.1249, 0.2962], ["C", "4e", 0.0684, 0.0797, 0.5714], ["C", "4e", 0.0379, 0.5297, 0.8506], ["N", "4e", 0.1052, 0.0498, 0.422], ["H", "4e", 0.1245, 0.144, 0.6285], ["H", "4e", 0.0706, 0.5538, 0.7315], ["Br", "4e", 0.0588, 0.6848, 0.4584], ["Br", "4e", 0.4081, 0.0311, 0.1809], ["Br", "4e", 0.4607, 0.2135, 0.5473]], "relaxed_in": "r²SCAN+rVV10", "starting_structure": "a measured one from the Crystallography Open Database"}, "values": {"sites": {"Al": {"Vzz_1e21_V_per_m2": 1.71, "asymmetry": 0.4, "isotope": "27Al", "quadrupole_coupling_size_MHz": 6.05, "highest_NQR_line_MHz": 1.76}, "C1": {"Vzz_1e21_V_per_m2": -3.36, "asymmetry": 1.0}, "C2": {"Vzz_1e21_V_per_m2": -3.35, "asymmetry": 1.0}, "N": {"Vzz_1e21_V_per_m2": -6.26, "asymmetry": 0.34, "isotope": "14N", "quadrupole_coupling_size_MHz": 3.1, "highest_NQR_line_MHz": 2.58}, "H1": {"Vzz_1e21_V_per_m2": 2.68, "asymmetry": 0.09, "isotope": "2H", "quadrupole_coupling_size_MHz": 0.185, "highest_NQR_line_MHz": 0.143}, "H2": {"Vzz_1e21_V_per_m2": 2.66, "asymmetry": 0.09, "isotope": "2H", "quadrupole_coupling_size_MHz": 0.184, "highest_NQR_line_MHz": 0.142}, "Br1": {"Vzz_1e21_V_per_m2": 27.1, "asymmetry": 0.09, "Vzz_axis": "towards a neighbouring Al", "isotope": "79Br", "quadrupole_coupling_size_MHz": 202, "highest_NQR_line_MHz": 101}, "Br2": {"Vzz_1e21_V_per_m2": 27.1, "asymmetry": 0.06, "Vzz_axis": "towards a neighbouring Al", "isotope": "79Br", "quadrupole_coupling_size_MHz": 202, "highest_NQR_line_MHz": 101}, "Br3": {"Vzz_1e21_V_per_m2": 28.8, "asymmetry": 0.04, "Vzz_axis": "towards a neighbouring Al", "isotope": "79Br", "quadrupole_coupling_size_MHz": 215, "highest_NQR_line_MHz": 108}}}, "ground_state": {"method": "r²SCAN+rVV10", "program": "dft", "energy_above_hull_meV_per_atom": 149, "magnetic_order": "none"}, "notes_on_the_results": {"notes": ["By Löwdin's projections, Br1's p orbital along the axis of Vzz holds 1.63 electrons, and the two across it 1.90 each on average; Br2's p orbital along the axis of Vzz holds 1.64 electrons, and the two across it 1.90 each on average; Br3's p orbital along the axis of Vzz holds 1.62 electrons, and the two across it 1.89 each on average. These counts move charge from anions to cations, so they compare only between sites with like neighbours, and to about 0.03 electron. In our tests such counts followed large changes of a gradient, but not always those of about 10%.", "Where the asymmetry is near 1, Vzz's sign and axis say little."]}, "run_times": {"this_property": ["r²SCAN+rVV10 single point with electric field gradients (36 atoms, 60 k-points): 8 s on 16 vCPUs (AMD EPYC).", "r²SCAN+rVV10 single point (36 atoms, 60 k-points): 24 s on 16 vCPUs (Intel Xeon).", "Together these used 8.5 vCPU-minutes."]}}